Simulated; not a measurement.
{"formula": "Sr6PtAg2", "space_group": "P2_1/c", "property": "Bader charges", "method": {"name": "r²SCAN, with Bader's analysis of the density", "program": "our DFT code", "known_error": "In our tests on over 100 crystals, our DFT code's and VASP's mean charges of an element differed by 0.01 e in the median, and by about 0.3 e at most, in perchlorates, where our DFT code's match a calculation with all the electrons."}, "notes": ["A Bader charge is not an oxidation state: in a salt it's usually smaller, and in an alloy it also counts how the atoms share the space.", "Our own script averages the atoms' charges, and gives any maximum of the density on a bond between two like atoms of a non-metal or metalloid to those atoms.", "Electrons between the atoms, as in an electride, count as an atom's unless the density has a maximum there.", "The values leave out spin–orbit coupling."], "values": {"mean_charges_e": {"Sr": 1.05, "Pt": -2.27, "Ag": -2.03}, "mean_basin_volumes_Å3": {"Sr": 30.6, "Pt": 48.1, "Ag": 59.8}}, "structure": {"cell": {"a": 7.507, "b": 8.434, "c": 13.438, "beta": 124.29}, "sites": [["Sr", "4e", 0.0965, 0.1875, 0.4348], ["Sr", "4e", 0.2619, 0.6718, 0.4349], ["Sr", "4e", 0.3905, 0.0401, 0.2468], ["Pt", "2a", 0, 0, 0], ["Ag", "4e", 0.1964, 0.1125, 0.747]], "relaxed_in": "r²SCAN", "starting_structure": "a calculated one from the Alexandria database"}, "ground_state": {"method": "r²SCAN", "program": "our DFT code", "energy_above_hull_meV_per_atom": 22, "magnetic_order": "none"}, "run_times": {"this_property": ["Our DFT code, r²SCAN single point with Bader charges (18 atoms, 140 k-points): 32 s on 16 vCPUs (AMD EPYC)."]}}